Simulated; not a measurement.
{"formula": "LaInGeS4", "space_group": "P2_1", "property": "point defect", "of": {"defect": "Zr on La's site"}, "method": {"name": "r²SCAN+rVV10 supercell at one k-point, searched from several starting structures in PBEsol, corrected for its size, and set against HSE06's band edges", "program": "VASP 6.6.1, with our DFT code for the band edges and the permittivity, and pydefect 0.10.1 for the correction"}, "notes": ["Charges from +1 to −1 were calculated, in a supercell of 56 atoms whose images lie 11.3 Å apart. There, at one mean-value k-point, away from Γ, VASP relaxed twelve defect structures with PBEsol, and then, with r²SCAN+rVV10, the best at each charge that the defect held. A relaxation stops, often at its first step in the second functional, once it is predicted to gain under 4 meV more in the first or 8 meV in the second, and that gain is counted. One that runs out of steps may have up to 50 meV left. The size correction (after Kumagai and Oba) uses a static permittivity of 15.1 to 19.4 by axis.", "Where Zr has a partly filled d or f shell, its levels are less sure, since r²SCAN misplaces such a shell. Much of the conduction-band bottom lies on La, whose 4f levels r²SCAN+rVV10 misplaces, so the defect's levels are less sure than usual.", "Each charge's spin was chosen at a k-point that splits degenerate levels, and in PBEsol unless another came close there, so a higher one may be the true one. Only the nearest neighbours are listed, so longer bonds may be left out.", "The remaining notes are on the crystal's structure and ground state.", "The gap in r²SCAN+rVV10 is typically 20 to 30% too narrow, by our tests."], "caution": "Some of these results are doubtful; see the notes after them.", "values": {"host_band_gap_eV": 2.17, "stable_charges": null, "transition_levels": [{"charges": "+1/0", "above_valence_band_eV": null, "below_conduction_band_eV": null}], "formation_energy_with_fermi_level_at_valence_band_top_eV": {"+1": -0.12, "0": null}, "formation_energy_with_fermi_level_in_mid_gap_eV": 0.96, "growth_for_these_energies": {"favours_the_defect": "most", "chemical_potentials_from_elements_at_0_K_eV": {"Zr": -4.25, "La": -5.63}, "in_equilibrium_with": ["the phases into which the crystal would decompose, in its place", "solid In₂S₃ from the Materials Project", "solid InGeS₃ from our own calculations", "solid La₉InGe₃S₂₁ (structure by analogy)", "solid La₂ZrS₅ from the Materials Project"]}, "unpaired_electrons": {"+1": 0, "0": 1}}, "structure": {"cell": {"a": 6.658, "b": 6.712, "c": 8.517, "beta": 107.42}, "sites": [["La", "2a", 0.2355, 0, 0.0554], ["In", "2a", 0.2801, 0.0933, 0.5676], ["Ge", "2a", 0.2111, 0.5316, 0.8064], ["S", "2a", 0.0244, 0.2744, 0.2364], ["S", "2a", 0.0147, 0.2599, 0.7778], ["S", "2a", 0.4046, 0.5675, 0.0688], ["S", "2a", 0.4103, 0.5181, 0.6423]], "relaxed_in": "r²SCAN+rVV10", "starting_structure": "a calculated one from the Open Quantum Materials Database"}, "ground_state": {"method": "r²SCAN+rVV10", "program": "our DFT code", "energy_above_hull_meV_per_atom": 126, "magnetic_order": "none"}, "notes_on_the_results": {"notes": ["Aligned by the mean electrostatic potential, HSE06's valence-band top lies 0.21 eV below r²SCAN+rVV10's, and its conduction-band bottom 0.23 eV above r²SCAN+rVV10's, whose gap is 1.73 eV with the supercell's settings. Unless it is said below, a deep level stays put while those edges move, so its depth changes by that edge's shift.", "At a charge of +1, it has 7 S at 2.65 to 2.83 Å and 2 Ge at 3.39 to 3.42 Å, where La had 7 S at 2.93 to 3.10 Å and 2 Ge at 3.52 Å. At a charge of −1, it has 7 S at 2.42 to 2.94 Å and 2 Ge at 3.46 to 3.68 Å, where La had 7 S at 2.93 to 3.10 Å and 2 Ge at 3.52 Å, and one S atom has moved 1.1 Å off its site.", "These energies put the crystal 126 meV per atom above its competing phases of other formulas, so it is taken as level with them, which narrows the chemical potentials' range or fixes them.", "The following capture's numbers are only for information, and aren't settled, since the energy of one of its two charges isn't. At a charge of 0 the defect can capture a hole from the valence-band top, which frees 1.37 eV. The atoms then move, by 2.4 amu^½ Å in mass-weighted distance, and give 0.26 eV to phonons, so the emission peaks at 1.11 eV. Of that relaxation, 0.16 eV is the correction for the cell's size, mostly for the ions' polarisation beyond it. The motion and its forces are only those within the cell. By the forces that set off that motion, the phonons' mean energy is 31 meV, and so the Huang–Rhys factor is 8.5. That makes the band 0.21 eV wide at half its height in the cold, and 0.29 eV at 300 K. The two states' parabolas cross 1.2 eV up, which is the classical barrier to capture without light. Any error in HSE06's gap passes into these energies. This capture is at the level (+1/0), 1.37 eV above the valence-band top and 0.80 eV below the conduction-band bottom. That isn't among the levels above, since the state at a charge of 0 misses being stable by 0.19 eV where it comes nearest. In that state the electron traps itself. 61% of its orbital is on one Zr. The Zr's 7 bonds to S, of 2.65 to 2.83 Å, lengthen by between 0.00 and 0.06 Å. Farther out, three In at 4.41 to 6.01 Å move most, by 0.08 Å.", "The charge 0 misses being stable by 0.19 eV. But its electron is taken to move with the conduction-band bottom from r²SCAN to HSE06, which adds 0.23 eV, while those at −1 aren't, in much the same structure. So it may be stable, and its energy and levels aren't settled. Whether a charge more negative than 0 is stable isn't known, since that turns on an energy that this method can't give.", "These numbers aren't settled, and are only for information. The charges that came out stable are +1 and −1. With the Fermi level at the valence-band top, the formation energy came out at 1.25 eV at a charge of 0 and 2.23 eV at −1. A localised carrier's energy is from an orbital of the distorted cell without it, and moves with its band edge from r²SCAN to HSE06. Counted from the valence-band top, the runs put the level (+1/−1) at 1.18 eV.", "With the Fermi level less than 0.12 eV above the valence-band top its energy is below zero, so it would form until it had pushed the Fermi level back. No growth is in equilibrium with so unstable a crystal. Its own atoms' chemical potentials are on average 0.13 eV higher than those that are used, and one element's may be many times that, which would shift the formation energies, but not the levels.", "The remaining notes are on the crystal's structure and ground state.", "The crystal's relaxation moved far from the starting structure."], "on_the_method": {"known_error": "Twenty donors' levels were 0.15 eV from measured ones on average, but the seven deeper than 0.1 eV were 0.4 off and the worst 1.4; formation energies were 0.5 eV off for Schottky and Frenkel pairs, nearly all in halides, and a like calculation of neutral oxygen vacancies was 0.8 eV off."}}, "run_times": {"this_property": ["Our DFT code, r²SCAN single point (14 atoms, 24 k-points): 12 s on 4 vCPUs (AMD EPYC).", "Our DFT code, r²SCAN single point (14 atoms, 120 k-points): 12 s on 16 vCPUs (AMD EPYC).", "Our DFT code, r²SCAN single point with band energies, 2 runs (14 atoms, 24 k-points): 17 s (bands at 74 k-points) and 19 s (bands at 85 k-points) on 16 vCPUs (AMD EPYC).", "Our DFT code, r²SCAN single point with band energies (14 atoms, 60 k-points, bands at 4 k-points): 20 s on 4 vCPUs (AMD EPYC).", "Our DFT code, HSE06 single point with band energies (14 atoms, 24 k-points, bands at 4 k-points): 2.7 min on 16 vCPUs (AMD EPYC).", "Our DFT code, r²SCAN DFPT Γ-point phonons, permittivity and Born charges with their ground state (14 atoms, 48 k-points, further k-points of its own for the field's response): 83 s on 16 vCPUs (AMD EPYC).", "pydefect, finite-size charge corrections, 17 runs: 2 to 5 s each on 4 vCPUs, summing to 39 s.", "Its runs, timed or not, include those on the perfect crystal, and any on an element, but not those behind its hull of competing phases."]}}